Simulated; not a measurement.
{"formula": "GeSiTe3", "space_group": "P-31m", "property": "vacancy", "of": {"defect": "Ge vacancy", "charge": 0}, "method": {"name": "r²SCAN+rVV10 supercell, relaxed in a fixed cell", "program": "dft", "known_error": "In 25 pure metals the vacancy's energy was 0.3 eV from the measured one on average and up to 1.1 eV off; no alloy or metallic compound was checked, and of magnetic compounds only two oxides, whose O vacancies were 0.3 and 0.9 eV too high."}, "notes": ["It is in a supercell of 60 atoms that repeats every 11.9 Å.", "Its cell was run without spin, so no moment was looked for.", "In the compound the chemical potential of Ge is at most its element's, and wherever it is lower, the vacancy costs less by as much.", "The values leave out spin–orbit coupling."], "values": {"formation_energy_with_its_atom_put_in_its_element_eV": 1.43, "the_same_with_no_atom_moved_eV": 1.66, "element_as": "Ge (space group Fd-3m)", "change_of_net_moment_muB": null}, "structure": {"cell": {"a": 6.88, "c": 7.074}, "sites": [["Ge", "2c", "1/3", "2/3", 0], ["Si", "2e", 0, 0, 0.1633], ["Te", "6k", 0.3491, 0, 0.2659]], "relaxed_in": "r²SCAN+rVV10", "starting_structure": "a calculated one from the Open Quantum Materials Database"}, "ground_state": {"method": "r²SCAN+rVV10", "program": "dft", "energy_above_hull_meV_per_atom": 10, "magnetic_order": "none"}, "notes_on_the_results": {"notes": ["Relaxing moves the nearest atoms: 6 Te by 0.03 Å inwards.", "A learned potential (PET-OMat) gave DFT its first guess. It also pushed the atoms around this vacancy to look for other minima, and the lowest that it reached in that way led DFT to a higher form. The potential also relaxed nearby atoms of other elements into the empty site. Only its lowest result was a further starting structure for DFT, with one Si moved in from 4.1 Å away. That gave no clearly lower form. No run began with a new bond between the anions around the site that the Si left, which might lower the form with the moved Si. Also relaxed: the same site from a starting structure with another element's atom in the empty site, 0.06 eV higher (its largest move is Si's 4.07 Å and its shortest new contact is Si–Te at 2.71 Å); the same site from a pushed guess, 0.17 eV higher (its largest move is Te's 0.87 Å and its shortest new contact is Te–Te at 2.83 Å). Part of that comparison is only on the relaxation's coarser k-points."]}, "run_times": {"this_property": ["The learned potential PET-OMat, relaxations of a supercell with a vacancy (59 atoms, 1 defect position): 51 s on 16 vCPUs (AMD EPYC).", "r²SCAN+rVV10 relaxation in a fixed cell, 3 runs (18 k-points): from 63 s (60 atoms, 5 steps) to 2.5 min (59 atoms, 7 steps) on 16 vCPUs (AMD EPYC), summing to 4.8 min.", "r²SCAN+rVV10 single point, 3 runs: from 14 s (10 atoms, 108 k-points) to 72 s (59 atoms, 18 k-points) on 4 vCPUs, summing to 1.7 min.", "r²SCAN+rVV10 single point (59 atoms, 100 k-points): 3.9 min on 16 vCPUs (Intel Xeon).", "r²SCAN+rVV10 relaxation in a fixed cell (59 atoms, 18 k-points, 5 steps): 2.3 min on 16 vCPUs (Intel Xeon).", "r²SCAN+rVV10 single point (59 atoms, 100 k-points): 2.0 min on 16 vCPUs (AMD EPYC).", "Together these used 3.8 vCPU-hours.", "Its runs, timed or not, include those on the perfect crystal, but not any shared ones behind its element's energy.", "Besides those, the learned potential PET-OMat, relaxations with an atom of another element moved into the empty site: 6 min on 16 vCPUs (AMD EPYC), for 64 vacancies at once."]}}